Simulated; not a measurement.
{"formula": "Sc4CuGaO", "space_group": "Cmcm", "property": "plasma frequency and Fermi velocity", "method": {"name": "r²SCAN", "program": "The DFT code and BoltzTraP2 26.3.1", "known_error": "In our tests on 28 metals, its plasma frequencies missed the measured ones by 13% in the median and were mostly too high, most of all in the magnets Fe and FeSn, at 1.7 and 2.6 times the measured."}, "notes": ["BoltzTraP2 interpolated the bands from 2492 irreducible k-points. The sums over the Fermi surface are at 300 K, without spin–orbit coupling. The plasma frequency is Drude's, unscreened. All electrons are taken to have one mean free path λ, which isn't calculated. Correlations that make electrons heavier are left out.", "The remaining notes are on the crystal's structure and ground state.", "r²SCAN binds monovalent Cu in oxides too weakly against divalent Cu and the metal, by about 0.1 eV for each Cu atom in our test against measurement. So it makes Cu₂O unstable against CuO and Cu, though the real one is stable.", "r²SCAN puts Cu's and Ag's filled d levels too high, so such a compound's gap is typically 0.6 to 1.1 eV too narrow, and can close."], "caution": "Some of these results are doubtful; see the notes after them.", "structure": {"cell": {"a": 6.096, "b": 13.363, "c": 6.093}, "sites": [["Sc", "4c", 0, 0.0649, 0.25], ["Sc", "4c", 0, 0.4216, 0.25], ["Sc", "8d", 0.25, 0.25, 0], ["Cu", "4c", 0, 0.876, 0.25], ["Ga", "4c", 0, 0.6212, 0.25], ["O", "4c", 0, 0.2513, 0.25]], "relaxed_in": "r²SCAN", "starting_structure": "a calculated one from the Alexandria database"}, "values": {"plasma_frequency_eV": 0.67, "rms_fermi_velocity_1e5_m_per_s": 2.04, "resistivity_times_mean_free_path_1e-16_ohm_m2": 267, "lowest_plasma_frequency_eV": 0.46, "highest_plasma_frequency_eV": 0.93, "resistivity_times_mean_free_path_along_best_axis_1e-16_ohm_m2": 139, "resistivity_times_mean_free_path_along_worst_axis_1e-16_ohm_m2": 546}, "ground_state": {"method": "r²SCAN", "program": "dft", "energy_above_hull_meV_per_atom": 94, "magnetic_order": "none"}, "notes_on_the_results": {"notes": ["The plasma frequency is 0.93 eV along b, 0.51 along a and 0.46 along c, with a root mean square of 0.67. On their own k-mesh, these sums have 0.073 states per eV and atom at the Fermi level.", "The resistivity times λ is 139 × 10⁻¹⁶ Ω m² along b, 456 along a and 546 along c, with a harmonic mean of 267.", "In this method it has few carriers, whose number rests on a slight overlap of the bands, so these figures are only rough."]}, "run_times": {"this_property": ["r²SCAN single point with band energies, 10 runs (14 atoms, 200 k-points): from 14 s (bands at 150 k-points) to 2.2 min (bands at 1,246 k-points) on 16 vCPUs, summing to 6.5 min.", "BoltzTraP2, band interpolation and Boltzmann transport, 5 runs (14 atoms, 7 bands): from 3 s (62 irreducible k-points) to 43 s (2,492 irreducible k-points) on 4 vCPUs (AMD EPYC), summing to 62 s.", "Together these used 1.8 vCPU-hours."]}}